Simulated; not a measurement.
{"formula": "InSiSe", "space_group": "R-3m", "property": "band gap under pressure", "method": {"name": "r²SCAN+rVV10, from cells of slightly less and more volume with the shape and atoms relaxed, at 0 K", "program": "dft", "known_error": "In our tests of r²SCAN on nine mostly stiff crystals without moments, the gap's dE/d ln V was on average 1.0 eV from the measured one and its dE/dP 7 meV per GPa, though a soft crystal's error per GPa can be many times that."}, "notes": ["Its molecules, chains or layers are only weakly bound to one another, so the modulus, and any slope per GPa, is rough.", "The remaining notes are on the crystal's structure and ground state.", "The gap in r²SCAN+rVV10 is typically 20 to 30% too narrow, by our tests."], "caution": "Some of these results are doubtful; see the notes after them.", "structure": {"cell": {"a": 3.942, "c": 35.045}, "sites": [["In", "6c", 0, 0, 0.2511], ["Si", "6c", 0, 0, 0.1772], ["Se", "6c", 0, 0, 0.3784]], "relaxed_in": "r²SCAN+rVV10", "starting_structure": "a guess, made by putting other elements into a structure that a learned potential had relaxed, and scaling its cell"}, "values": {"gap_slope_with_pressure_meV_per_GPa": null, "gap_slope_with_log_volume_eV": null, "least_direct_gap_slope_with_log_volume_eV": 0.25, "hydrostatic_bulk_modulus_GPa": 33.9}, "ground_state": {"method": "r²SCAN+rVV10", "program": "dft", "energy_above_hull_meV_per_atom": 40, "band_gap_eV": 1.16, "magnetic_order": "none"}, "notes_on_the_results": {"notes": ["With 2% less and more volume (steps of 0.02 in ln V), and the shape and atoms relaxed, the pressure changes by +0.76 and −0.59 GPa, which is a bulk modulus of 33.9 GPa. Each 1% of volume changes a by 0.20% and c by 0.61%.", "The r²SCAN+rVV10 gap changes by −47 meV when squeezed and by +7 meV when stretched. Those make no single slope, as the bottom of the conduction bands moves to another k-point when squeezed. The squeezed side alone gives a dE/d ln V of 2.35 eV and the stretched side 0.37, and neither counts as a result.", "The least direct gap changes by −2 meV when squeezed and by +7 meV when stretched, so its dE/d ln V is 0.25 eV and its dE/dP is −7.3 meV per GPa. The two sides differ, so that slope is rough.", "A slope of under 1 eV in the volume is within the method's error, so even its sign is unsure."]}, "run_times": {"this_property": ["r²SCAN+rVV10 relaxation in a fixed cell, 7 runs (6 atoms, 338 k-points): from 5 s (1 step) to 11 s (5 steps) on 16 vCPUs (AMD EPYC), summing to 51 s.", "r²SCAN+rVV10 single point with band energies, 3 runs (6 atoms, 100 k-points): from 6 s to 7 s (both of those: bands at 20 k-points) on 4 vCPUs (AMD EPYC), summing to 20 s.", "Together these used 15 vCPU-minutes."]}}